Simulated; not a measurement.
{"formula": "Y8CuSe4S3", "space_group": "R-3m", "property": "plasma frequency and Fermi velocity", "method": {"name": "r²SCAN", "program": "The DFT code and BoltzTraP2 26.3.1", "known_error": "In our tests on 28 metals, its plasma frequencies missed the measured ones by 13% in the median and were mostly too high, most of all in the magnets Fe and FeSn, at 1.7 and 2.6 times the measured."}, "notes": ["BoltzTraP2 interpolated the bands from 489 irreducible k-points. The sums over the Fermi surface are at 300 K, without spin–orbit coupling. The plasma frequency is Drude's, unscreened. All electrons are taken to have one mean free path λ, which isn't calculated. Correlations that make electrons heavier are left out."], "values": {"plasma_frequency_eV": 3.13, "rms_fermi_velocity_1e5_m_per_s": 3.8, "resistivity_times_mean_free_path_1e-16_ohm_m2": 22.2, "lowest_plasma_frequency_eV": 2.95, "highest_plasma_frequency_eV": 3.22, "resistivity_times_mean_free_path_along_best_axis_1e-16_ohm_m2": 20.6, "resistivity_times_mean_free_path_along_worst_axis_1e-16_ohm_m2": 26.4}, "structure": {"cell": {"a": 7.99, "c": 19.879}, "sites": [["Y", "6c", 0, 0, 0.2567], ["Y", "18h", 0.1634, 0.8366, 0.077], ["Cu", "3a", 0, 0, 0], ["Se", "3b", 0, 0, 0.5], ["Se", "9d", 0.5, 0, 0.5], ["S", "9e", 0.5, 0, 0]], "relaxed_in": "r²SCAN", "starting_structure": "a calculated one from the Alexandria database"}, "ground_state": {"method": "r²SCAN", "program": "dft", "energy_above_hull_meV_per_atom": 8, "magnetic_order": "none"}, "notes_on_the_results": {"notes": ["The plasma frequency is 3.22 eV in the ab plane and 2.95 along c, with a root mean square of 3.13. On their own k-mesh, these sums have 0.60 states per eV and atom at the Fermi level.", "The resistivity times λ is 20.6 × 10⁻¹⁶ Ω m² in the ab plane and 26.4 along c, with a harmonic mean of 22.2."]}, "run_times": {"this_property": ["r²SCAN single point with band energies, 7 runs (16 atoms, 5×5×5 k-mesh): from 11 s (bands at 32 k-points) to 46 s (bands at 320 k-points) on 16 vCPUs (AMD EPYC), summing to 3.2 min.", "BoltzTraP2, band interpolation and Boltzmann transport, 4 runs (16 atoms, 8 bands): from 4 s (32 irreducible k-points) to 7 s (489 irreducible k-points) on 4 vCPUs (AMD EPYC), summing to 20 s.", "Together these used 53 vCPU-minutes."]}}